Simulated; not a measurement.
{"step": "Ru(acac)2(CO)2* + O* → Ru(acac)(CO)2* + CH3C(O)2CHC(CH3)O*", "abbreviations": {"acac": "acetylacetonate, C5H7O2"}, "face": "Ru(0001)", "about": "Part of a network of reactions for the thermal atomic layer deposition of Ru on itself. The slab was cut from the crystal at rev-vdW-DF2's lattice (a = 2.711, c = 4.276 Å), and is 6.4 Å thick, with its lowest 50% of atoms held. In rev-vdW-DF2's tests of this slab with Cl, CO and an adatom, a finer k-mesh than the energies' moved an energy of adsorption by up to 0.01 eV (0.5%), a wider cell (where the site was the same) by 0.01 eV (0.6%), and more held layers by 0.07 eV (3.3%), where the percentages are of those energies' mean size.", "method": "Plane-wave PAW DFT in our DFT code. rev-vdW-DF2 made the structures and vibrations, from starts that learned potentials proposed, and r²SCAN+rVV10, optB88-vdW and RPBE are single points on those structures. optB88-vdW is close kin to rev-vdW-DF2, so their agreement shows little, and RPBE has no dispersion, so it binds large fragments too weakly. A star marks what is adsorbed. Each fragment is alone in its cell on a clean face, where a film that grows is crowded and rough. Energies are electronic, with no zero-point energy unless they say so. The slab is Ru100, with its lowest 50 atoms held, in a cell of 1.59 nm² by 27.5 Å, with a dipole correction. Its k-mesh is 2×2 shifted for structures and 3×3 shifted for energies, which are extrapolated from a Gaussian smearing of 0.2 eV. Each energy had a search for lower electronic states. rev-vdW-DF2's also tested for a magnet, and the other methods have spin only where it found one. Wavenumbers are with the slab held still, so by the reduced mass the stretch of a bond to one of its atoms is too low, by up to about half where that atom is much the lighter. Reactants and products are each at their lowest found, and apart, from runs that aren't among those timed here. For a metal complex that any cycle doses, a whole silane, H2, O2, O3 and N2O, that is only among the forms in which it lands from the gas. Atoms count as bonded within 1.22 times the sum of their covalent radii plus 0.1 Å, and hollows of different stacking aren't told apart.", "search": "The learned potential PET-MAD began 64 scans, and refined the lowest. Another learned potential climbed from 32 copies of the lowest tops. DFT tried 2 of the lowest paths, and a lower one may exist. Moves between sites and conformers are taken to be faster than the step. One calculator jumped between all these structures, which is the likely cause of any warning on its trajectory's energy.", "known_errors": ["Against 15 barriers of small molecules on Ru, Rh, Ir and NiAl, derived from measurements (three are those of functionals that match molecular beams, one of them RPBE), the mean absolute error was 0.41 eV (46% of the mean size) in rev-vdW-DF2, 0.50 (55%) in r²SCAN+rVV10, 0.35 (39%) in optB88-vdW and 0.16 (18%) in RPBE. On average rev-vdW-DF2 put the 7 from the gas 0.56 eV (77%) too low, the 5 splittings on the surface 0.29 eV (31%) too low and the 3 recombinations 0.28 eV (22%) too high. In rev-vdW-DF2, 29 differences between them of over 0.2 eV (0.87 on average) were 58% off, and 86% had the right sign. So rev-vdW-DF2 missed our pass mark (0.2 eV and 25%, with differences under 50% off and 85% right in sign). RPBE met it. Trends between faces are barely tested. No measured case had a halogen, a precursor or a large ligand, or was on Mo or a silicide.", "In all 26 whole reactions that were checked against tabulated enthalpies (of metal halides, carbonyls and RuO₄), all four methods put the way from the gaseous precursor to the film too far uphill, by a mean 1.6 to 1.9 eV a molecule (47% to 57% of the mean size). Their spread doesn't show this error, and how it's shared among the steps is unknown.", "A random 162 steps were searched again on PET-MAD alone, about three times as hard and from another seed. In rev-vdW-DF2 its top was over 0.1 eV lower (about 14% of a typical barrier) in 24, and that much higher in 11. Only 10 of the lower ones were converged saddles that lead to the products, and those were at most 0.5 eV lower.", "As a test of the program alone, VASP made r²SCAN+rVV10 single points on the same structures for 1099 steps of smaller fragments without spin. Its barriers differed from our DFT code's by a mean 0.004 eV (0.6% of their mean size), and by at most 0.03."], "outcome": "On the lowest proposed path DFT couldn't converge this step's saddle, so the barrier is only an estimate, which may be too high or too low. The top is no stationary point: DFT relaxed it with its reacting coordinates held where PET-MAD's path was highest, and with springs on any other bond within the adsorbate that was about to part. ", "reaction_energy_eV": {"rev-vdW-DF2": -0.55, "r²SCAN+rVV10": -0.44, "optB88-vdW": -0.37, "RPBE": 0.07, "range": "0.62 eV, 173% of their mean size (0.18 eV without RPBE)", "signs": "differ, but only by RPBE's"}, "in_rev-vdW-DF2": {"apart": {"Ru(acac)2(CO)2*": "Ru to 1 Ru; O to 1 Ru (×3); C to 1 Ru (×2); H to 1 Ru; C to 2 Ru", "O*": "O to 3 Ru", "Ru(acac)(CO)2*": "Ru to 3 Ru; C to 1 Ru (×3); O to 1 Ru; C to 3 Ru", "CH3C(O)2CHC(CH3)O*": "O to 1 Ru (×3); C to 1 Ru"}, "at_the_top": {"bonds_to_the_slab_Å": {"Ru1–Ru(s)": [2.62, 2.88, 2.91], "C6–Ru(s)": [2.18], "O7–Ru(s)": [2.2, 2.32], "C8–Ru(s)": [2.36], "C10–Ru(s)": [2.17], "O15–Ru(s)": [2.1], "C30–Ru(s)": [2.06, 2.23], "O31–Ru(s)": [2.24], "C32–Ru(s)": [2.0], "O33–Ru(s)": [2.31], "O34–Ru(s)": [2.01, 2.02, 2.12]}, "own_bonds_Å": {"C2–C6": 1.5, "C6–O7": 1.35, "C6–C8": 1.44, "C8–C10": 1.47, "C10–C11": 1.5, "C10–O15": 1.35, "C16–C20": 1.5, "Ru1–O21": 2.04, "C20–O21": 1.29, "C20–C22": 1.4, "C22–C24": 1.4, "C24–C25": 1.5, "Ru1–O29": 2.08, "C24–O29": 1.28, "Ru1–C30": 1.94, "C30–O31": 1.25, "Ru1–C32": 1.97, "C32–O33": 1.22}, "bader_charge_e": -2.44, "bader_charges_e": {"Ru1": 0.88, "C2": 0.02, "C6": 0.5, "O7": -1.01, "C8": -0.12, "C10": 0.5, "C11": 0.03, "O15": -1.02, "C16": 0.02, "C20": 0.73, "O21": -1.08, "C22": -0.04, "C24": 0.77, "C25": 0.02, "O29": -1.07, "C30": 0.49, "O31": -1.07, "C32": 0.58, "O33": -1.09, "O34": -0.87}, "work_function_eV": {"clean": 5.29, "with_it": 4.17}, "d_band_centre_of_the_bonded_atoms_when_clean_eV": -1.46, "largest_move_of_a_slab_atom_Å": 0.16, "wavenumbers_cm-1": "27 32 39 52 62 67 75 92 96 106 108 118 132 152 157 158 177 189 197 215 231 247 251 253 260 270 274 291 298 329 331 336 356 380 390 405 421 429 436 452 473 508 512 535 545 577 597 609 644 664 769 813 836 866 929 935 938 980 990 996 1001 1007 1014 1016 1105 1176 1185 1228 1251 1262 1342 1342 1344 1346 1367 1383 1402 1411 1415 1417 1420 1421 1427 1429 1437 1511 1533 1555 2849 2920 2931 2947 2948 2986 3006 3013 3021 3050 3053 3054 3059 3115"}}, "notes": ["Ru(acac)2(CO)2* is taken as it lands from the gas, with no full bond from its Ru to the slab. A form with one may be much lower, and may be the one in which it lands on another face.", "Whatever has over nine atoms other than H is in a wider cell than the rest. Each energy is taken against its own cell's clean slab."], "doubts": ["Some of these results are doubtful; see the notes after them."], "notes_on_the_results": {"doubts": ["Ru(acac)(CO)2* has a ligand that touches its Ru only by another atom than the usual C, which is 2.64 Å away."]}, "run_times": ["a search for a fragment's poses with the learned potential PET-MAD (133 atoms): 1,183 s on 16 vCPUs (AMD EPYC).", "a search for a step's saddles with the learned potential PET-MAD (134 atoms): 7,858 s on 16 vCPUs (AMD EPYC).", "rev-vdW-DF2 search for a saddle and its ends in our DFT code, with the learned potential PET-MAD choosing the steps (134 atoms): 11,446 s on 16 vCPUs (AMD EPYC).", "rev-vdW-DF2 relaxation of a slab in our DFT code (100 atoms): 82 s on 16 vCPUs (AMD EPYC).", "rev-vdW-DF2 single point on a slab in our DFT code, with a search for lower electronic states, 2 runs (100 atoms): 43 to 1,062 s each on 16 vCPUs (AMD EPYC).", "r²SCAN+rVV10 single point on a slab in our DFT code, with a search for lower electronic states, 2 runs (100 to 134 atoms): 330 to 681 s each on 16 vCPUs (AMD EPYC).", "optB88-vdW single point on a slab in our DFT code, with a search for lower electronic states, 2 runs (100 to 134 atoms): 94 to 208 s each on 16 vCPUs (AMD EPYC).", "RPBE single point on a slab in our DFT code, with a search for lower electronic states, 2 runs (100 to 134 atoms): 73 to 165 s each on 16 vCPUs (AMD EPYC).", "searches for saddles and their ends with a learned potential, and not DFT (134 atoms): 45 s on one shared H100.", "a run of our DFT code that needed more memory (134 atoms): 1,428 s on 16 vCPUs (AMD EPYC).", "rev-vdW-DF2 single point on a slab in our DFT code, with a search for lower electronic states (134 atoms): 669 s on 32 vCPUs (AMD EPYC).", "rev-vdW-DF2 force constants of an adsorbate by finite differences in our DFT code, 6 runs (134 atoms): 1,601 to 2,155 s each on 16 vCPUs (AMD EPYC)."]}